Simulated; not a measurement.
{"formula": "MgZn2TeO6", "space_group": "C2/c", "property": "Seebeck coefficient against doping and temperature", "of": {"carriers": "electrons"}, "method": {"name": "Boltzmann equation at a constant relaxation time, on r²SCAN's bands with spin–orbit coupling", "program": "The DFT code and BoltzTraP2 26.3.1", "known_error": "In our only tests with gaps over 1 eV in r²SCAN, on three oxides and TiCoSb, whose gaps reach 2.2 eV, it fell short of all 14 measured coefficients, typically by a third."}, "notes": ["BoltzTraP2 interpolated the bands from 267 k-points that symmetry leaves distinct, and misses further points near the edges by about 1 meV.", "Each mass is that of one parabolic band with as many electrons and the same conductivity or Seebeck coefficient.", "The values without an axis are for grains of all orientations side by side. In so low a symmetry the axes are the conductivity's principal ones, which are found anew at each doping and temperature.", "While one sign of carrier conducts, the coefficient depends on how the relaxation time changes with energy, and not on its length. The second set of values has scattering in proportion to the density of states, which in doped crystals missed measurements by more, nearly always falling short, and sometimes had the wrong sign.", "The highest power factor is sought among the dopings of 10¹⁷ to 10²¹ per cm³ that give the coefficient the carriers' own sign, and leave the Fermi level within 0.5 eV of the gap.", "Doping only moves the Fermi level in the static crystal's bands, which is crude at 10²¹ per cm³. Phonon drag and polarons are left out, and whether the crystal can be so doped or so heated isn't calculated.", "The remaining notes are on the crystal's structure and ground state.", "The gap in r²SCAN is typically 20 to 30% too narrow, by our tests."], "caution": "Some of these results are doubtful; see the notes after them.", "structure": {"cell": {"a": 9.642, "b": 8.989, "c": 5.307, "beta": 97.73}, "sites": [["Mg", "4e", 0, 0.0862, 0.25], ["Zn", "8f", 0.1866, 0.4026, 0.2977], ["Te", "4e", 0, 0.7377, 0.25], ["O", "8f", 0.1047, 0.2463, 0.0799], ["O", "8f", 0.1086, 0.0973, 0.6258], ["O", "8f", 0.1258, 0.406, 0.6387]], "relaxed_in": "r²SCAN", "starting_structure": "a guess, made by putting other elements into another crystal's structure, and relaxing or resizing it with learned potentials"}, "values": {"net_doping_per_cm3": [1e+18, 1e+19, 1e+20, 1e+21], "seebeck_coefficient_microvolt_per_K": {"300 K": [-347, -163, -46, null], "600 K": [-438, -245, -89, null], "900 K": [-492, -297, -125, null]}, "seebeck_coefficient_with_scattering_by_density_of_states_microvolt_per_K": {"300 K": [-297, -123, -25, null], "600 K": [-387, -197, -53, null], "900 K": [-438, -244, -80, null]}, "seebeck_coefficient_by_axis_microvolt_per_K": {"best conducting": {"300 K": [-348, -164, -47, null], "600 K": [-438, -246, -90, null], "900 K": [-493, -298, -126, null]}, "second": {"300 K": [-347, -163, -46, null], "600 K": [-438, -245, -89, null], "900 K": [-492, -297, -125, null]}, "third": {"300 K": [-347, -163, -46, null], "600 K": [-437, -245, -88, null], "900 K": [-492, -296, -124, null]}}, "conductivity_over_relaxation_time_1e18_per_ohm_m_s": {"300 K": [0.086, 0.84, 7.6, null], "600 K": [0.082, 0.81, 7.4, null], "900 K": [0.078, 0.78, 7.2, null]}, "conductivity_over_relaxation_time_by_axis_1e18_per_ohm_m_s": {"best conducting": {"300 K": [0.092, 0.9, 8.2, null], "600 K": [0.088, 0.87, 8.0, null], "900 K": [0.084, 0.84, 7.8, null]}, "second": {"300 K": [0.084, 0.83, 7.4, null], "600 K": [0.08, 0.79, 7.3, null], "900 K": [0.077, 0.76, 7.1, null]}, "third": {"300 K": [0.082, 0.8, 7.2, null], "600 K": [0.078, 0.77, 7.0, null], "900 K": [0.074, 0.73, 6.8, null]}}, "fermi_level_above_the_conduction_band_bottom_eV": {"300 K": [-0.04, 0.04, 0.23, null], "600 K": [-0.13, 0.0, 0.22, null], "900 K": [-0.25, -0.06, 0.2, null]}, "conductivity_mass_in_electron_masses": {"300 K": [0.33, 0.33, 0.37, null], "600 K": [0.34, 0.35, 0.38, null], "900 K": [0.36, 0.36, 0.39, null]}, "seebeck_mass_in_electron_masses": {"300 K": [0.32, 0.32, 0.33, null], "600 K": [0.32, 0.33, 0.34, null], "900 K": [0.33, 0.33, 0.34, null]}, "highest_power_factor_over_relaxation_time_1e10_W_per_m_K2_s": {"300 K": 2.3, "600 K": 6.4, "900 K": 11}, "doping_at_that_power_factor_per_cm3": {"300 K": 2e+19, "600 K": 4e+19, "900 K": 8e+19}, "seebeck_coefficient_at_that_power_factor_microvolt_per_K": {"300 K": -130, "600 K": -135, "900 K": -137}, "gap_of_these_bands_eV": 2.65}, "ground_state": {"method": "r²SCAN", "program": "dft", "energy_above_hull_meV_per_atom": 0, "magnetic_order": "none"}, "notes_on_the_results": {"notes": ["The bands have a gap of 2.65 eV, against a gap of 2.65 eV without spin–orbit coupling.", "Within 0.3 eV of their bottom, the conduction bands have minima at Γ (one valley).", "A null Seebeck coefficient at one doping is where the Fermi level would lie over 0.5 eV beyond the gap, which wasn't calculated."]}, "run_times": {"this_property": ["r²SCAN+SOC single point with band energies, 3 runs (20 atoms, 48 k-points): from 25 s (bands at 46 k-points) to 69 s (bands at 206 k-points) on 16 vCPUs (AMD EPYC), summing to 2.0 min.", "BoltzTraP2, band interpolation and Boltzmann transport (20 atoms, 15 bands, 267 irreducible k-points): 5 s on 4 vCPUs (Intel Xeon).", "BoltzTraP2, band interpolation and search for valleys (20 atoms, 15 bands, 267 irreducible k-points): 4 s on 4 vCPUs (Intel Xeon).", "Together these used 33 vCPU-minutes."]}}